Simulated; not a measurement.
{"material": "amorphous In₇₀W₁₆Zn₁₄ oxide", "family": "amorphous oxide semiconductors", "design": {"base": "In", "second": "Zn", "second_percent": 14, "third": "W", "third_percent": 16, "fourth": null, "fourth_percent": 0}, "nominal_atomic_percent": {"In": 26.22, "O": 62.55, "W": 5.99, "Zn": 5.24}, "method": "One cell of this glass, which learned potentials quenched from the melt and DFT then relaxed. One cell's values scatter about the glass's. Springs kept the hot anions from pairing. So fast a quench leaves more disorder than a real glass has, and the composition may really crystallise or unmix. VASP then calculated the cells in r²SCAN+rVV10 at one k-point, without spin. A cell counts as relaxed if no force is over 0.15 eV/Å. A learned potential proposes how the ions follow a strain or a field, and directions in which it slides are pinned. That can leave one cell's modulus a fifth too high. The moduli are Voigt's averages, an upper bound. Neighbours are counted within 1.32 times the cation's usual distance to its three nearest anions, and their means are over the cations. The mean bond length averages each kind of bond's median. The formation energy is from the elements' crystals and molecules, whose runs had their own cutoff and k-meshes, with no correction. The electrons' responses are plain r²SCAN's. ε∞ is from our DFT code, by perturbation theory on a 3×3×3 mesh, with the cells as VASP had relaxed them. The ions' part of κ is VASP's, with Born charges from a finite field at one k-point. The spectrum is VASP's, of independent electrons on a 3×3×3 mesh, with the empty bands raised by HSE06's shift. Tauc's line is fitted where α is 30,000 to 200,000 per cm, and no gap is given where it ends well below the cells' lowest transitions. The index is at 633 nm, from our DFT code's ε∞, with that spectrum's dispersion.", "check_against_measurements": {"summary": "Against measurements on dense films and bulk glasses of oxides and oxynitrides, this method's mean error, and its root-mean-square error in a change, were: density 1% low and 5% (45 cases); Young's modulus 18% low and 21% (29 cases); index 1% high and 3% (34 cases); dielectric constant κ 3% low and 37% (76 cases); Tauc gap 13% low and 23% (31 cases, and 1 with no value). Over amorphous materials of all sorts, they were 1% high and 2% for 50 bond lengths, and 1% high and 13% for 53 coordination numbers. No formation energy or thermal conductivity was compared. Those cases had ε∞ from VASP's finite field at one k-point, so the index and κ with our DFT code's ε∞ haven't been compared with measurements.", "properties": {"density": {"bar": "met", "least_change_taken_as_resolved": "12%"}, "Young's modulus": {"bar": "missed, with an error in a change of 21% (23% among films), against a bar of 11% and 64% for predicting no change", "least_change_taken_as_resolved": "26%"}, "refractive index": {"bar": "missed, with an error in a change of 4.1% among films, against a bar of 3.5% and 19% for predicting no change", "least_change_taken_as_resolved": "7%"}, "dielectric constant κ": {"bar": "missed, with an error in a change of 37% (45% among films), against a bar of 15% and 90% for predicting no change", "least_change_taken_as_resolved": "57%"}, "mean bond length": {"bar": "missed, with an error in a change of 2.7% among films, against a bar of 2% and 22% for predicting no change", "least_change_taken_as_resolved": "4%"}, "mean coordination number": {"bar": "missed, with an error in a change of 13% (15% among films), against a bar of 10% and 69% for predicting no change", "least_change_taken_as_resolved": "17%"}}}, "atoms_in_the_cell": {"In": 26, "O": 62, "W": 6, "Zn": 5}, "density_g_per_cm3": 6.916, "youngs_modulus_gpa": 93.466, "mean_coordination": 5.595, "mean_bond_length_angstrom": 2.112, "formation_energy_ev_per_atom": -1.873, "static_dielectric_constant": 15.64, "refractive_index": 2.146, "tauc_gap_ev": 3.15, "bulk_modulus_gpa": 77.703, "shear_modulus_gpa": 35.962, "electronic_dielectric_constant": 4.375, "hse06_gap_between_levels_at_gamma_ev": 2.877, "failures": [], "structure_from_the_learned_potential": {"cubic_cell_side_angstrom": 10.943, "positions_angstrom": {"In": [[2.023, 9.484, 10.665], [7.416, 8.131, 7.015], [8.216, 4.847, 6.832], [5.672, 9.633, 10.144], [0.228, 1.079, 2.526], [1.868, 10.575, 5.5], [3.028, 7.105, 8.768], [7.985, 1.042, 7.324], [7.869, 2.36, 3.988], [2.927, 1.613, 0.751], [10.398, 10.178, 8.379], [6.815, 6.28, 9.923], [0.174, 2.131, 9.653], [5.9, 1.27, 1.247], [8.954, 3.636, 0.688], [3.618, 10.134, 2.411], [5.856, 4.344, 1.454], [10.825, 2.189, 5.723], [6.361, 7.546, 2.135], [3.232, 6.87, 5.226], [0.851, 8.36, 3.4], [9.427, 9.907, 5.215], [0.566, 5.737, 10.477], [3.743, 4.041, 9.708], [2.887, 2.849, 3.609], [5.824, 5.359, 4.361]], "O": [[7.013, 0.614, 2.929], [4.282, 5.015, 5.806], [8.398, 8.365, 2.198], [6.787, 6.34, 5.967], [1.422, 7.586, 10.049], [5.644, 9.436, 2.715], [6.322, 4.089, 7.44], [8.774, 4.624, 4.614], [1.647, 6.271, 6.545], [1.759, 10.757, 1.4], [7.0, 5.66, 2.681], [0.126, 8.19, 1.433], [4.679, 2.973, 0.308], [8.87, 2.763, 6.485], [7.243, 4.513, 10.785], [9.904, 2.374, 3.726], [9.351, 1.097, 8.94], [10.217, 4.703, 2.038], [10.556, 10.109, 3.502], [2.654, 9.324, 4.022], [10.273, 5.453, 6.947], [6.253, 3.303, 4.869], [2.209, 5.478, 0.909], [7.944, 6.521, 8.269], [0.974, 10.939, 9.503], [9.433, 9.554, 10.499], [0.859, 8.511, 5.594], [3.816, 2.384, 5.391], [2.294, 2.361, 9.885], [4.989, 10.638, 5.137], [1.436, 1.347, 4.404], [2.084, 5.163, 9.021], [4.812, 5.864, 9.149], [4.327, 10.8, 0.442], [4.02, 7.685, 6.952], [8.62, 9.921, 7.279], [10.796, 8.066, 8.104], [3.713, 8.982, 9.479], [9.295, 7.79, 5.851], [3.096, 8.111, 1.481], [2.132, 6.546, 3.459], [4.139, 1.322, 2.578], [6.09, 9.327, 8.104], [4.913, 6.25, 0.96], [6.858, 8.06, 0.075], [0.927, 2.648, 7.516], [4.66, 7.024, 3.558], [10.392, 4.044, 10.125], [7.29, 8.92, 4.879], [7.326, 2.87, 1.92], [9.985, 1.666, 0.703], [0.802, 4.061, 4.707], [7.844, 0.48, 5.173], [3.919, 3.046, 7.894], [5.965, 1.426, 7.031], [10.637, 6.563, 4.106], [10.859, 0.099, 6.38], [9.421, 6.599, 10.912], [2.939, 10.851, 7.197], [4.053, 4.55, 2.822], [1.598, 2.638, 1.976], [6.901, 0.342, 10.649]], "W": [[10.352, 4.827, 3.818], [5.147, 2.921, 6.488], [6.404, 10.323, 4.2], [3.326, 6.358, 1.995], [9.418, 8.197, 0.754], [10.862, 7.199, 6.577]], "Zn": [[5.311, 5.92, 7.237], [1.282, 4.51, 7.32], [4.325, 9.609, 7.448], [2.544, 1.534, 8.052], [8.749, 0.492, 10.757]]}}, "structure_relaxed_by_dft": {"cubic_cell_side_angstrom": 10.909, "positions_angstrom": {"In": [[2.07, 9.485, 10.636], [7.383, 8.074, 6.99], [8.175, 4.799, 6.81], [5.674, 9.606, 10.13], [0.217, 1.075, 2.525], [1.868, 10.506, 5.521], [3.012, 7.144, 8.667], [7.939, 0.988, 7.334], [7.856, 2.359, 4.015], [2.91, 1.628, 0.781], [10.376, 10.109, 8.387], [6.786, 6.262, 9.883], [0.158, 2.151, 9.601], [5.872, 1.275, 1.272], [8.948, 3.652, 0.707], [3.595, 10.092, 2.443], [5.862, 4.327, 1.435], [10.796, 2.153, 5.743], [6.36, 7.523, 2.153], [3.249, 6.974, 5.136], [0.815, 8.335, 3.363], [9.44, 9.843, 5.217], [0.552, 5.773, 10.329], [3.643, 4.1, 9.735], [2.845, 2.857, 3.648], [5.768, 5.306, 4.345]], "O": [[6.99, 0.626, 2.94], [4.198, 5.025, 5.777], [8.378, 8.316, 2.236], [6.738, 6.284, 5.949], [1.407, 7.623, 9.963], [5.622, 9.428, 2.704], [6.288, 4.056, 7.45], [8.754, 4.595, 4.606], [1.659, 6.354, 6.417], [1.742, 10.708, 1.442], [6.986, 5.62, 2.691], [0.113, 8.099, 1.416], [4.659, 2.973, 0.31], [8.813, 2.716, 6.471], [7.243, 4.497, 10.743], [9.905, 2.428, 3.734], [9.321, 1.085, 8.925], [10.221, 4.722, 2.06], [10.46, 10.084, 3.431], [2.668, 9.191, 4.063], [10.262, 5.376, 6.887], [6.212, 3.269, 4.903], [2.306, 5.416, 0.721], [7.947, 6.466, 8.236], [0.997, 0.016, 9.474], [9.417, 9.543, 10.486], [0.703, 8.575, 5.526], [3.775, 2.359, 5.418], [2.258, 2.395, 9.895], [4.942, 10.584, 5.153], [1.431, 1.277, 4.394], [2.055, 5.209, 8.866], [4.776, 5.878, 9.124], [4.288, 10.769, 0.452], [4.045, 7.731, 6.89], [8.617, 9.848, 7.257], [10.72, 7.992, 8.033], [3.744, 8.966, 9.448], [9.201, 7.705, 5.792], [3.083, 8.085, 1.447], [2.12, 6.499, 3.361], [4.115, 1.317, 2.619], [6.138, 9.344, 8.095], [4.948, 6.254, 0.949], [6.906, 8.047, 0.084], [0.948, 2.663, 7.491], [4.658, 7.003, 3.503], [10.363, 4.059, 10.101], [7.216, 8.871, 4.88], [7.33, 2.869, 1.939], [9.967, 1.686, 0.714], [0.884, 4.01, 4.748], [7.815, 0.456, 5.178], [3.881, 3.073, 7.915], [5.905, 1.373, 7.086], [10.662, 6.492, 4.178], [10.829, 0.111, 6.403], [9.361, 6.577, 10.838], [2.938, 10.819, 7.209], [4.033, 4.541, 2.788], [1.577, 2.653, 2.003], [6.871, 0.351, 10.639]], "W": [[10.359, 4.753, 3.841], [5.111, 2.885, 6.526], [6.375, 10.299, 4.212], [3.317, 6.314, 1.924], [9.355, 8.16, 0.75], [10.784, 7.122, 6.495]], "Zn": [[5.249, 5.88, 7.211], [1.422, 4.499, 7.121], [4.394, 9.654, 7.395], [2.532, 1.527, 8.072], [8.719, 0.511, 10.754]]}}, "run_times": ["melt and quench on the learned potential PET-MAD-S 1.6, 2 runs (99 atoms): 8,827 to 9,249 s each on 4 vCPUs (AMD EPYC).", "melt and quench on the learned potential PET-MAD-S 1.6 (99 atoms): 3,001 s on 16 vCPUs (AMD EPYC).", "r²SCAN response to a field in our DFT code, 3 runs (99 to 101 atoms): 30 to 46 s each on one H100."]}